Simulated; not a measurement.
{"formula": "WFe2Pt3", "space_group": "P4/mmm", "property": "plasma frequency and Fermi velocity", "method": {"name": "r²SCAN", "program": "The DFT code and BoltzTraP2 26.3.1", "known_error": "In our tests on 28 metals, its plasma frequencies missed the measured ones by 13% in the median and were mostly too high, most of all in the magnets Fe and FeSn, at 1.7 and 2.6 times the measured."}, "notes": ["BoltzTraP2 interpolated the bands from 819 irreducible k-points. The sums over the Fermi surface are at 300 K, without spin–orbit coupling. The plasma frequency is Drude's, unscreened. All electrons are taken to have one mean free path λ, which isn't calculated. Correlations that make electrons heavier are left out.", "These are the figures of the magnetic order that is given, and can change much with that order.", "The remaining notes are on the crystal's structure and ground state.", "r²SCAN puts the magnetic metals Cr, Fe and Co too low in energy beside many of their compounds, so one that has been made can seem unstable, most of all where that element is among its competing phases.", "r²SCAN can give a metal moments that are too large, or that the real one lacks, and can choose the wrong order."], "structure": {"cell": {"a": 2.734, "c": 11.526}, "sites": [["W", "1a", 0, 0, 0], ["Fe", "2g", 0, 0, 0.3392], ["Pt", "1d", 0.5, 0.5, 0.5], ["Pt", "2h", 0.5, 0.5, 0.1733]], "relaxed_in": "r²SCAN", "starting_structure": "a calculated one from the Alexandria database"}, "values": {"plasma_frequency_eV": 4.81, "rms_fermi_velocity_1e5_m_per_s": 5.21, "resistivity_times_mean_free_path_1e-16_ohm_m2": 11.9, "lowest_plasma_frequency_eV": 2.18, "highest_plasma_frequency_eV": 5.69, "resistivity_times_mean_free_path_along_best_axis_1e-16_ohm_m2": 8.55, "resistivity_times_mean_free_path_along_worst_axis_1e-16_ohm_m2": 58.0}, "ground_state": {"method": "r²SCAN", "program": "dft", "energy_above_hull_meV_per_atom": 17, "magnetic_order": "antiferromagnetic"}, "notes_on_the_results": {"notes": ["The plasma frequency is 5.69 eV in the ab plane and 2.18 along c, with a root mean square of 4.81. On their own k-mesh, these sums have 0.47 states per eV and atom at the Fermi level.", "The resistivity times λ is 8.55 × 10⁻¹⁶ Ω m² in the ab plane and 58.0 along c, with a harmonic mean of 11.9."]}, "run_times": {"this_property": ["r²SCAN single point with band energies, 9 runs (12 atoms, 648 k-points, spin-polarised): from 26 s (bands at 66 k-points) to 52 s (bands at 320 k-points) on 16 vCPUs (AMD EPYC), summing to 6.4 min.", "BoltzTraP2, band interpolation and Boltzmann transport, 4 runs (12 atoms, 34 bands): from 11 s (66 irreducible k-points) to 27 s (819 irreducible k-points) on 4 vCPUs (AMD EPYC), summing to 63 s.", "Together these used 1.8 vCPU-hours."]}}